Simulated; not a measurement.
{"formula": "Nb2CuZn", "space_group": "P4/mmm", "property": "orbital make-up of the electronic states", "method": {"name": "r²SCAN, with Löwdin's projections of the states", "program": "our DFT code", "known_error": "In our tests on 61 crystals, our DFT code and VASP agreed within 0.05 eV on a centre and 1 point on a share nine times in ten, but another choice of orbitals often changes a share by 10 to 60% of itself, and typically moves a centre by 0.1 eV, or by 0.3 for an early metal's d and 0.7 for a metal's p."}, "notes": ["Our DFT code projects the states on free atoms' orbitals, made orthogonal by Löwdin's method, and our own script averages over energy, so counts and shares are approximate.", "A shell's centre is the mean energy of the middle 80% of its filled states, over all its element's atoms, and its marks are the means around their 10% and 90% points. Its count includes its share of the bonds, so a formally empty shell has one too.", "In our tests against measurement (in arXiv:1505.05245 and arXiv:2007.11150), r²SCAN put the d states of Zn and Cd 1.6 to 3.2 eV too high.", "Energies are from the Fermi level, and states are counted down to −12 eV, or −17 for Nb 4d and Zn 3d. A shell may have gaps between its marks, so its centre is a mean and needn't be a level. Weight in a distant band can pull a mark far out, and the centre too.", "Densities of states are of both spins, and are converged to about 5%, except beside narrow peaks and in dips. Those at the Fermi level are averaged over about 0.1 eV, so beside a steep edge they take in its tail.", "The rest of the states lies in shells that aren't named, such as most elements' outer s, or in no orbital, as between the atoms. Most metals' empty p shells aren't projected on, so their neighbours' counts and shares take in part of that weight."], "structure": {"cell": {"a": 3.971, "c": 3.894}, "sites": [["Nb", "2e", 0, 0.5, 0.5], ["Cu", "1a", 0, 0, 0], ["Zn", "1c", 0.5, 0.5, 0]], "relaxed_in": "r²SCAN", "starting_structure": "a calculated one from the Alexandria database"}, "values": {"filled_shells": {"Nb 4d": {"electrons_per_atom": 4.6, "centre_eV": -1.98, "lower_mark_eV": -4.8, "upper_mark_eV": -0.3}, "Cu 3d": {"electrons_per_atom": 9.6, "centre_eV": -3.25, "lower_mark_eV": -3.9, "upper_mark_eV": -2.0}, "Zn 3d": {"electrons_per_atom": 9.9, "centre_eV": -7.25, "lower_mark_eV": -7.4, "upper_mark_eV": -7.1}}, "states_at_the_fermi_level_per_eV_per_atom": 0.83, "mean_states_per_eV_per_atom_in_ranges_from_the_fermi_level": {"−1.5 to 0 eV": 0.91, "−0.3 to 0 eV": 0.91, "0 to 0.3 eV": 0.64, "0 to 1.5 eV": 0.45}, "shares_at_the_fermi_level_percent": {"Nb 4d": 75, "Cu 3d": 8, "Zn 3d": 1, "the rest": 16}, "states_at_the_fermi_level_per_eV_per_atom_of_its_element": {"Nb 4d": 1.25, "Cu 3d": 0.27, "Zn 3d": 0.026}}, "ground_state": {"method": "r²SCAN", "program": "our DFT code", "energy_above_hull_meV_per_atom": 94, "magnetic_order": "none"}, "notes_on_the_results": {"notes": ["Within 1.5 eV of the Fermi level the density of states, per eV and atom and averaged over about 0.1 eV, is highest (0.99) at −0.95 eV. Within 1.5 eV of the Fermi level it is lowest (0.36) at +1.30 eV."]}, "run_times": {"this_property": ["Our DFT code, r²SCAN single point with density of states (4 atoms, 9×9×9 k-mesh, 17×17×17 k-mesh for the density of states): 24 s on 4 vCPUs (Intel Xeon)."]}}